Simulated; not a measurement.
{"formula": "LaZn12", "space_group": "I4/mmm", "property": "relaxed structure and formation energy", "method": {"name": "r²SCAN", "program": "dft", "known_error": "On alloys and other crystals with few anions or none in our tests, it missed measured formation enthalpies by 0.05 eV per atom and volumes by 1.5% on average. Its competing phases and elements may have used any of our builds. Put on one zero, their energies agreed within 0.13 meV per atom in nine of ten, but about one magnetic run in fifty ended in another state."}, "notes": ["A learned potential took the relaxation's first steps, and DFT finished it. No distortion of lower symmetry was looked for, except any that an order of spins or orbitals brings, so the crystal may be unstable against one.", "The hull is built from a list of measured and predicted phases of these elements, in the same method. Most of those were relaxed by a learned potential and then loosely by DFT, which in a few left the potential's cell as it was.", "The states at the Fermi level are averaged over about 0.1 eV.", "A label such as Zn1 counts that element's sites, in the structure's order.", "The formation energy is relative to double hcp La and hcp Zn.", "Our list of phases has no other structure of this formula, so none was compared."], "structure": {"cell": {"a": 8.912, "c": 5.147}, "sites": [["La", "2a", 0, 0, 0], ["Zn", "8f", 0.25, 0.25, 0.25], ["Zn", "8i", 0.3571, 0, 0], ["Zn", "8j", 0.2736, 0.5, 0]], "relaxed_in": "r²SCAN", "before_relaxation": {"source": "a calculated one from the Alexandria database", "space_group": "I4/mmm", "cell": {"a": 8.95, "c": 5.331}, "sites": [["La", "2a", 0, 0, 0], ["Zn", "8f", 0.25, 0.25, 0.25], ["Zn", "8i", 0.3555, 0, 0], ["Zn", "8j", 0.2778, 0.5, 0]]}}, "values": {"formation_energy_eV_per_atom": -0.216, "energy_above_hull_meV_per_atom": 41, "cohesive_energy_eV_per_atom": 1.88, "band_gap_eV": 0.0, "states_at_fermi_level_per_eV_per_atom": 0.21, "unenhanced_sommerfeld_coefficient_mJ_per_K2_per_mol_of_atoms": 0.5, "density_g_per_cm3": 7.5, "volume_Å3_per_atom": 15.72, "magnetic_order": "none", "dimensions_of_bonding": 3, "is_polar": false, "nearest_neighbours_Å": {"Zn–Zn": 2.55, "La–Zn": 3.18}, "neighbours": {"La": "20 Zn (4 at 3.18, 8 at 3.27 and 8 at 3.40 Å)", "Zn1": "10 Zn (2 at 2.57, 4 at 2.58 and 4 at 2.74 Å) and 2 La at 3.40 Å [icosahedron]", "Zn2": "13 Zn at 2.55 to 3.14 Å and 1 La at 3.18 Å", "Zn3": "10 Zn at 2.58 to 2.85 Å and 2 La at 3.27 Å [distorted icosahedron]"}, "lowest_mixture_of_other_formulas": [{"formula": "LaZn13", "space_group": "Fm-3c", "share_of_atoms": 0.538, "formation_energy_eV_per_atom": -0.249, "structure_is_from": "the Materials Project"}, {"formula": "LaZn11", "space_group": "I4_1/amd", "share_of_atoms": 0.462, "formation_energy_eV_per_atom": -0.268, "structure_is_from": "the Materials Project"}], "energy_above_that_mixture_meV_per_atom": 41}, "notes_on_the_results": {"notes": ["The relaxed crystal is itself among the listed phases, one built by analogy with a form of SmZn₁₂.", "No lower state came from starting with parallel spins."]}, "run_times": {"relaxation_and_ground_state": ["The learned potential PET-MAD, first guess at the structure, which DFT may not use (13 atoms): 14 s on 4 vCPUs (AMD EPYC).", "r²SCAN single point, 5 runs (13 atoms): from 10 s (160 k-points, light settings) to 22 s (500 k-points) on 4 vCPUs (AMD EPYC), summing to 74 s.", "r²SCAN relaxation (13 atoms, 180 k-points, 5 steps): 10 s on 16 vCPUs (AMD EPYC).", "r²SCAN single point with band energies (13 atoms, 256 k-points, bands at 140 k-points): 13 s on 16 vCPUs (AMD EPYC).", "Together these used 12 vCPU-minutes."]}}